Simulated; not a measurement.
{"material": "amorphous B₀.₆Ba₀.₄O₁.₃ on GaN", "family": "amorphous insulators on GaN and silicon carbide", "design": {"channel": "GaN", "host": "B", "guest": "Ba", "share": 0.4, "nitrogen": 0}, "what": "one periodic stack of amorphous B₀.₆Ba₀.₄O₁.₃ and GaN(0001), with two interfaces", "formula": "Ba20Ga120B30H18N120O74", "method": "Quenched from the melt with the learned potential PET-MAD, and partly relaxed in r²SCAN with the channel's inner planes held. The barriers use this stack's line-up, HSE06 edges for the channel, and dielectric-dependent PBE0 edges for the vibrating glass. The channel is two mirrored halves, whose backs are capped with hydrogen and face each other across a gap.", "check_against_measurements": {"summary": "Barriers for holes were compared with 18 photoemission values from three groups, mostly of simple oxides on GaN. A change of insulator within one group's values was 0.63 eV off, against 1.03 eV for predicting no change, but among the metal oxides alone it was hardly better than predicting no change. Barriers for electrons failed the same check (1.6 eV off, no better than no change), and oxynitrides, the interface's own dipole and the other properties are unchecked.", "properties": {"barrier for holes": {"bar": "missed, with an error in a change of 0.63 eV, where 0.5 was allowed and predicting no change gives 1.03", "least_change_taken_as_resolved": "0.65 eV"}}, "failed": {"barrier for electrons": "an error in a change of 1.63 eV, against a bar of 0.50 and 1.60 for predicting no change"}}, "known_limit": "Against 12 measured cases on GaN and SiC, ten of this method's conduction edges were within about 0.8 eV, as often high as low. MgO's was about 3 eV too low, and that of an oxide of Al and Ti 1.5 eV too high. So a change in the barrier for electrons between insulators was no better than predicting none.", "caveats": ["By our own rule, a cell is partly crystallised if its cations' strongest Bragg peak is over half a perfect crystal's. Glassy ones have 0.15 to 0.4 of it, and some lie between.", "The hybrid's gaps of these glasses can miss those of real films by about 2 eV either way. Silica's is 9.9 eV against a measured 8.9 (Afanas'ev and Stesmans, 2000), and MgO's barriers on GaN are 2.3 eV for holes and 0.1 for electrons, against a measured 1.2 and 2.8 (Supardan and colleagues, 2019)."], "quench_ps": 13.8, "partly_crystallised": false, "strongest_bragg_peak_of_the_cations": 0.154, "barriers_ev": {"electrons": 1.357, "holes": 2.422}, "r2scan_gap_at_one_k_point_ev": 1.946, "largest_force_left_ev_angstrom": 0.189, "structure_from_learned_potential": {"lattice_angstrom": [[9.567, 5.524, 0.0], [-9.567, 5.524, 0.0], [0.0, 0.0, 52.585]], "sites_fractional": [["Ga", 0.9996, 0.5049, 0.5341], ["Ga", 0.1741, 0.8379, 0.5323], ["Ga", 0.0012, 0.0042, 0.5343], ["Ga", 0.169, 0.3407, 0.5332], ["Ga", 0.3334, 0.6653, 0.5316], ["Ga", 0.3402, 0.17, 0.5372], ["Ga", 0.5018, 0.4999, 0.5331], ["Ga", 0.6674, 0.8323, 0.5326], ["Ga", 0.4944, 0.997, 0.5344], ["Ga", 0.6749, 0.3375, 0.5338], ["Ga", 0.8318, 0.6669, 0.532], ["Ga", 0.8351, 0.1633, 0.5352], ["N", 0.1664, 0.6673, 0.5207], ["N", 0.3362, 0.006, 0.5207], ["N", 0.1704, 0.171, 0.5231], ["N", 0.3375, 0.5005, 0.5202], ["N", 0.5012, 0.8345, 0.5215], ["N", 0.5058, 0.335, 0.5222], ["N", 0.6666, 0.6671, 0.5196], ["N", 0.8337, 0.9987, 0.5211], ["N", 0.6668, 0.163, 0.523], ["N", 0.8355, 0.5041, 0.5203], ["N", 0.0028, 0.8365, 0.5226], ["N", 0.9971, 0.3344, 0.5222], ["Ga", 0.1659, 0.6663, 0.484], ["Ga", 0.3344, 0.0019, 0.4843], ["Ga", 0.1682, 0.1673, 0.4853], ["Ga", 0.3343, 0.4998, 0.4837], ["Ga", 0.5005, 0.834, 0.4843], ["Ga", 0.5005, 0.333, 0.485], ["Ga", 0.6662, 0.6664, 0.4835], ["Ga", 0.8335, 1.0, 0.4843], ["Ga", 0.6667, 0.1658, 0.4852], ["Ga", 0.8334, 0.5002, 0.4839], ["Ga", 0.0004, 0.834, 0.4846], ["Ga", 0.9992, 0.3333, 0.4848], ["N", 0.0, 0.5, 0.472], ["N", 0.1667, 0.8333, 0.472], ["N", 0.0, 0.0, 0.472], ["N", 0.1667, 0.3333, 0.472], ["N", 0.3333, 0.6667, 0.472], ["N", 0.3333, 0.1667, 0.472], ["N", 0.5, 0.5, 0.472], ["N", 0.6667, 0.8333, 0.472], ["N", 0.5, 0.0, 0.472], ["N", 0.6667, 0.3333, 0.472], ["N", 0.8333, 0.6667, 0.472], ["N", 0.8333, 0.1667, 0.472], ["Ga", 0.0, 0.5, 0.4348], ["Ga", 0.1667, 0.8333, 0.4348], ["Ga", 0.0, 0.0, 0.4348], ["Ga", 0.1667, 0.3333, 0.4348], ["Ga", 0.3333, 0.6667, 0.4348], ["Ga", 0.3333, 0.1667, 0.4348], ["Ga", 0.5, 0.5, 0.4348], ["Ga", 0.6667, 0.8333, 0.4348], ["Ga", 0.5, 0.0, 0.4348], ["Ga", 0.6667, 0.3333, 0.4348], ["Ga", 0.8333, 0.6667, 0.4348], ["Ga", 0.8333, 0.1667, 0.4348], ["N", 0.1667, 0.6667, 0.4226], ["N", 0.3333, 1.0, 0.4226], ["N", 0.1667, 0.1667, 0.4226], ["N", 0.3333, 0.5, 0.4226], ["N", 0.5, 0.8333, 0.4226], ["N", 0.5, 0.3333, 0.4226], ["N", 0.6667, 0.6667, 0.4226], ["N", 0.8333, 1.0, 0.4226], ["N", 0.6667, 0.1667, 0.4226], ["N", 0.8333, 0.5, 0.4226], ["N", 0.0, 0.8333, 0.4226], ["N", 1.0, 0.3333, 0.4226], ["Ga", 0.1667, 0.6667, 0.3854], ["Ga", 0.3333, 1.0, 0.3854], ["Ga", 0.1667, 0.1667, 0.3854], ["Ga", 0.3333, 0.5, 0.3854], ["Ga", 0.5, 0.8333, 0.3854], ["Ga", 0.5, 0.3333, 0.3854], ["Ga", 0.6667, 0.6667, 0.3854], ["Ga", 0.8333, 1.0, 0.3854], ["Ga", 0.6667, 0.1667, 0.3854], ["Ga", 0.8333, 0.5, 0.3854], ["Ga", 0.0, 0.8333, 0.3854], ["Ga", 1.0, 0.3333, 0.3854], ["N", 0.0, 0.5, 0.3732], ["N", 0.1667, 0.8333, 0.3732], ["N", 0.0, 0.0, 0.3732], ["N", 0.1667, 0.3333, 0.3732], ["N", 0.3333, 0.6667, 0.3732], ["N", 0.3333, 0.1667, 0.3732], ["N", 0.5, 0.5, 0.3732], ["N", 0.6667, 0.8333, 0.3732], ["N", 0.5, 0.0, 0.3732], ["N", 0.6667, 0.3333, 0.3732], ["N", 0.8333, 0.6667, 0.3732], ["N", 0.8333, 0.1667, 0.3732], ["Ga", 0.0, 0.5, 0.336], ["Ga", 0.1667, 0.8333, 0.336], ["Ga", 0.0, 0.0, 0.336], ["Ga", 0.1667, 0.3333, 0.336], ["Ga", 0.3333, 0.6667, 0.336], ["Ga", 0.3333, 0.1667, 0.336], ["Ga", 0.5, 0.5, 0.336], ["Ga", 0.6667, 0.8333, 0.336], ["Ga", 0.5, 0.0, 0.336], ["Ga", 0.6667, 0.3333, 0.336], ["Ga", 0.8333, 0.6667, 0.336], ["Ga", 0.8333, 0.1667, 0.336], ["N", 0.1667, 0.6667, 0.3238], ["N", 0.3333, 1.0, 0.3238], ["N", 0.1667, 0.1667, 0.3238], ["N", 0.3333, 0.5, 0.3238], ["N", 0.5, 0.8333, 0.3238], ["N", 0.5, 0.3333, 0.3238], ["N", 0.6667, 0.6667, 0.3238], ["N", 0.8333, 1.0, 0.3238], ["N", 0.6667, 0.1667, 0.3238], ["N", 0.8333, 0.5, 0.3238], ["N", 0.0, 0.8333, 0.3238], ["N", 1.0, 0.3333, 0.3238], ["H", 0.3333, 1.0, 0.3044], ["H", 0.1667, 0.1667, 0.3044], ["H", 0.3333, 0.5, 0.3044], ["H", 0.5, 0.8333, 0.3044], ["H", 0.6667, 0.6667, 0.3044], ["H", 0.6667, 0.1667, 0.3044], ["H", 0.8333, 0.5, 0.3044], ["H", 0.0, 0.8333, 0.3044], ["H", 1.0, 0.3333, 0.3044], ["Ga", 0.0027, 0.5131, 0.9976], ["Ga", 0.1702, 0.8351, 0.0066], ["Ga", 0.0, 0.0004, 0.9988], ["Ga", 0.1612, 0.3304, 1.0], ["Ga", 0.3441, 0.6667, 0.0009], ["Ga", 0.3331, 0.1698, 0.0003], ["Ga", 0.4929, 0.4965, 0.001], ["Ga", 0.6843, 0.8268, 0.0016], ["Ga", 0.5, 0.9962, 0.9968], ["Ga", 0.6668, 0.3347, 0.9976], ["Ga", 0.8232, 0.6747, 0.9999], ["Ga", 0.8287, 0.1649, 0.9977], ["N", 0.1762, 0.6705, 0.0123], ["N", 0.3365, 0.0036, 0.0119], ["N", 0.1647, 0.1653, 0.0134], ["N", 0.3264, 0.494, 0.0132], ["N", 0.5127, 0.834, 0.0113], ["N", 0.4999, 0.3331, 0.0119], ["N", 0.6566, 0.6549, 0.0152], ["N", 0.8386, 0.0041, 0.0122], ["N", 0.6622, 0.165, 0.0111], ["N", 0.8337, 0.5086, 0.0107], ["N", 0.001, 0.8335, 0.0118], ["N", 0.9958, 0.3387, 0.0102], ["Ga", 0.1673, 0.6646, 0.0499], ["Ga", 0.3365, 0.003, 0.0497], ["Ga", 0.1664, 0.1666, 0.0495], ["Ga", 0.3324, 0.4984, 0.0497], ["Ga", 0.5024, 0.8344, 0.0487], ["Ga", 0.501, 0.3338, 0.0489], ["Ga", 0.6652, 0.665, 0.0508], ["Ga", 0.8346, 0.0018, 0.0491], ["Ga", 0.6663, 0.1666, 0.0481], ["Ga", 0.8329, 0.5007, 0.0482], ["Ga", 0.9982, 0.8336, 0.0498], ["Ga", 0.999, 0.3337, 0.0481], ["N", 0.0, 0.5, 0.0616], ["N", 0.1667, 0.8333, 0.0616], ["N", 0.0, 0.0, 0.0616], ["N", 0.1667, 0.3333, 0.0616], ["N", 0.3333, 0.6667, 0.0616], ["N", 0.3333, 0.1667, 0.0616], ["N", 0.5, 0.5, 0.0616], ["N", 0.6667, 0.8333, 0.0616], ["N", 0.5, 0.0, 0.0616], ["N", 0.6667, 0.3333, 0.0616], ["N", 0.8333, 0.6667, 0.0616], ["N", 0.8333, 0.1667, 0.0616], ["Ga", 0.0, 0.5, 0.0988], ["Ga", 0.1667, 0.8333, 0.0988], ["Ga", 0.0, 0.0, 0.0988], ["Ga", 0.1667, 0.3333, 0.0988], ["Ga", 0.3333, 0.6667, 0.0988], ["Ga", 0.3333, 0.1667, 0.0988], ["Ga", 0.5, 0.5, 0.0988], ["Ga", 0.6667, 0.8333, 0.0988], ["Ga", 0.5, 0.0, 0.0988], ["Ga", 0.6667, 0.3333, 0.0988], ["Ga", 0.8333, 0.6667, 0.0988], ["Ga", 0.8333, 0.1667, 0.0988], ["N", 0.1667, 0.6667, 0.111], ["N", 0.3333, 1.0, 0.111], ["N", 0.1667, 0.1667, 0.111], ["N", 0.3333, 0.5, 0.111], ["N", 0.5, 0.8333, 0.111], ["N", 0.5, 0.3333, 0.111], ["N", 0.6667, 0.6667, 0.111], ["N", 0.8333, 1.0, 0.111], ["N", 0.6667, 0.1667, 0.111], ["N", 0.8333, 0.5, 0.111], ["N", 0.0, 0.8333, 0.111], ["N", 1.0, 0.3333, 0.111], ["Ga", 0.1667, 0.6667, 0.1482], ["Ga", 0.3333, 1.0, 0.1482], ["Ga", 0.1667, 0.1667, 0.1482], ["Ga", 0.3333, 0.5, 0.1482], ["Ga", 0.5, 0.8333, 0.1482], ["Ga", 0.5, 0.3333, 0.1482], ["Ga", 0.6667, 0.6667, 0.1482], ["Ga", 0.8333, 1.0, 0.1482], ["Ga", 0.6667, 0.1667, 0.1482], ["Ga", 0.8333, 0.5, 0.1482], ["Ga", 0.0, 0.8333, 0.1482], ["Ga", 1.0, 0.3333, 0.1482], ["N", 0.0, 0.5, 0.1603], ["N", 0.1667, 0.8333, 0.1603], ["N", 0.0, 0.0, 0.1603], ["N", 0.1667, 0.3333, 0.1603], ["N", 0.3333, 0.6667, 0.1603], ["N", 0.3333, 0.1667, 0.1603], ["N", 0.5, 0.5, 0.1603], ["N", 0.6667, 0.8333, 0.1603], ["N", 0.5, 0.0, 0.1603], ["N", 0.6667, 0.3333, 0.1603], ["N", 0.8333, 0.6667, 0.1603], ["N", 0.8333, 0.1667, 0.1603], ["Ga", 0.0, 0.5, 0.1976], ["Ga", 0.1667, 0.8333, 0.1976], ["Ga", 0.0, 0.0, 0.1976], ["Ga", 0.1667, 0.3333, 0.1976], ["Ga", 0.3333, 0.6667, 0.1976], ["Ga", 0.3333, 0.1667, 0.1976], ["Ga", 0.5, 0.5, 0.1976], ["Ga", 0.6667, 0.8333, 0.1976], ["Ga", 0.5, 0.0, 0.1976], ["Ga", 0.6667, 0.3333, 0.1976], ["Ga", 0.8333, 0.6667, 0.1976], ["Ga", 0.8333, 0.1667, 0.1976], ["N", 0.1667, 0.6667, 0.2097], ["N", 0.3333, 1.0, 0.2097], ["N", 0.1667, 0.1667, 0.2097], ["N", 0.3333, 0.5, 0.2097], ["N", 0.5, 0.8333, 0.2097], ["N", 0.5, 0.3333, 0.2097], ["N", 0.6667, 0.6667, 0.2097], ["N", 0.8333, 1.0, 0.2097], ["N", 0.6667, 0.1667, 0.2097], ["N", 0.8333, 0.5, 0.2097], ["N", 0.0, 0.8333, 0.2097], ["N", 1.0, 0.3333, 0.2097], ["H", 0.3333, 1.0, 0.2291], ["H", 0.1667, 0.1667, 0.2291], ["H", 0.3333, 0.5, 0.2291], ["H", 0.5, 0.8333, 0.2291], ["H", 0.6667, 0.6667, 0.2291], ["H", 0.6667, 0.1667, 0.2291], ["H", 0.8333, 0.5, 0.2291], ["H", 0.0, 0.8333, 0.2291], ["H", 1.0, 0.3333, 0.2291], ["O", 0.4409, 0.4133, 0.7566], ["O", 0.1749, 0.5472, 0.7578], ["O", 0.3689, 0.1845, 0.5709], ["B", 0.9186, 0.2528, 0.8077], ["O", 0.0067, 0.6273, 0.7182], ["B", 0.4942, 0.9796, 0.7301], ["O", 0.3287, 0.6046, 0.7921], ["O", 0.8817, 0.0295, 0.6074], ["O", 0.7903, 0.6658, 0.5672], ["O", 0.8305, 0.4516, 0.8807], ["B", 0.9297, 0.1253, 0.6274], ["O", 0.3871, 0.1122, 0.8621], ["O", 0.7917, 0.7918, 0.9747], ["Ba", 0.2378, 0.732, 0.9375], ["O", 0.463, 0.2889, 0.6364], ["B", 0.8616, 0.5576, 0.8973], ["O", 0.6049, 0.3399, 0.744], ["O", 0.9784, 0.5264, 0.5685], ["O", 0.4912, 0.5264, 0.9663], ["O", 0.38, 0.2104, 0.8103], ["O", 0.4753, 0.5791, 0.6874], ["O", 0.1093, 0.6032, 0.7981], ["O", 0.86, 0.6544, 0.7904], ["B", 0.852, 0.8996, 0.7343], ["O", 0.8036, 0.1365, 0.9638], ["O", 0.2075, 0.6675, 0.8889], ["O", 0.6644, 0.7899, 0.5676], ["Ba", 0.5175, 0.3762, 0.9324], ["B", 0.3235, 0.9056, 0.581], ["Ba", 0.6624, 0.181, 0.8618], ["B", 0.4252, 0.0402, 0.9141], ["Ba", 0.4903, 0.7787, 0.6045], ["O", 0.7321, 0.3483, 0.5672], ["B", 0.0061, 0.5443, 0.7016], ["O", 0.0507, 0.2443, 0.6272], ["B", 0.3672, 0.1989, 0.8742], ["O", 0.5291, 0.9782, 0.832], ["O", 0.3107, 0.1927, 0.9656], ["B", 0.5032, 0.2805, 0.8186], ["Ba", 0.6386, 0.9306, 0.9412], ["O", 0.4112, 0.5752, 0.9272], ["Ba", 0.9111, 0.4687, 0.7613], ["O", 0.3152, 0.4887, 0.8309], ["O", 0.0645, 0.8938, 0.7815], ["Ba", 0.2486, 0.3261, 0.7886], ["B", 0.3641, 0.6081, 0.8181], ["B", 0.2482, 0.5208, 0.5786], ["B", 0.4347, 0.5856, 0.6619], ["B", 0.1771, 0.1742, 0.9642], ["O", 0.8485, 0.0897, 0.6496], ["B", 0.9566, 0.1351, 0.9027], ["O", 0.0258, 0.5687, 0.9644], ["O", 0.5383, 0.5396, 0.5682], ["O", 0.3977, 0.8695, 0.7171], ["B", 0.4918, 0.9286, 0.7736], ["O", 0.0644, 0.0371, 0.9648], ["O", 0.0171, 0.2625, 0.8969], ["B", 0.63, 0.2394, 0.733], ["O", 0.7774, 0.5592, 0.9158], ["O", 0.6147, 0.013, 0.6335], ["O", 0.1849, 0.3904, 0.567], ["B", 0.5154, 0.8714, 0.818], ["O", 0.9739, 0.2381, 0.788], ["O", 0.6698, 0.3461, 0.9637], ["B", 0.8519, 0.4409, 0.5808], ["O", 0.5518, 0.8864, 0.7923], ["O", 0.259, 0.5269, 0.6042], ["O", 0.3132, 0.6465, 0.566], ["B", 0.704, 0.04, 0.653], ["B", 0.9037, 0.0582, 0.581], ["B", 0.6632, 0.6634, 0.5683], ["O", 0.2966, 0.9872, 0.9177], ["O", 0.1561, 0.2865, 0.9655], ["B", 0.0849, 0.8205, 0.6667], ["O", 0.3166, 0.8946, 0.6066], ["Ba", 0.8653, 0.3573, 0.9379], ["O", 0.002, 0.6773, 0.8978], ["O", 0.867, 0.2783, 0.827], ["O", 0.0252, 0.7407, 0.6481], ["Ba", 0.2695, 0.9208, 0.8215], ["O", 0.9629, 0.0049, 0.7262], ["O", 0.5559, 0.092, 0.91], ["O", 0.8463, 0.4457, 0.6064], ["O", 0.8868, 0.0067, 0.9084], ["O", 0.8444, 0.1264, 0.5696], ["O", 0.7409, 0.7956, 0.7417], ["Ba", 0.2812, 0.4901, 0.8808], ["Ba", 0.2809, 0.2934, 0.6029], ["Ba", 0.5686, 0.1906, 0.6028], ["O", 0.3955, 0.6756, 0.6549], ["Ba", 0.9398, 0.8226, 0.9328], ["O", 0.6253, 0.3479, 0.8274], ["B", 0.4167, 0.5767, 0.9529], ["O", 0.3567, 0.2904, 0.8867], ["O", 0.5261, 0.397, 0.6774], ["B", 0.4782, 0.3874, 0.6523], ["Ba", 0.1909, 0.8977, 0.736], ["O", 0.2006, 0.8562, 0.567], ["O", 0.4555, 0.9609, 0.5692], ["Ba", 0.4635, 0.669, 0.7405], ["O", 0.4502, 0.9392, 0.9644], ["B", 0.5227, 0.4885, 0.6942], ["B", 0.1115, 0.6983, 0.8798], ["Ba", 0.0574, 0.4803, 0.6323], ["Ba", 0.9095, 0.5421, 0.8329], ["O", 0.1583, 0.9003, 0.6844], ["B", 0.5302, 0.4096, 0.7403], ["O", 0.5664, 0.961, 0.7504], ["O", 0.7602, 0.2627, 0.7308], ["Ba", 0.8845, 0.1743, 0.7011], ["O", 0.5643, 0.4958, 0.7187], ["O", 0.6652, 0.0289, 0.678], ["O", 0.5121, 0.1122, 0.7258], ["O", 0.1057, 0.7433, 0.8562], ["O", 0.4518, 0.7376, 0.8289], ["O", 0.4409, 0.4888, 0.6453], ["B", 0.9578, 0.7764, 0.7858], ["O", 0.3587, 0.6433, 0.9664], ["B", 0.1988, 0.5881, 0.7825], ["Ba", 0.0031, 0.7875, 0.5976], ["Ba", 0.4082, 0.9125, 0.6667], ["O", 0.9859, 0.0115, 0.5697], ["O", 0.3693, 0.925, 0.7753], ["O", 0.0066, 0.4578, 0.686]]}, "structure_after_r2scan": {"lattice_angstrom": [[9.567, 5.524, 0.0], [-9.567, 5.524, 0.0], [0.0, 0.0, 52.585]], "sites_fractional": [["Ga", 0.9987, 0.5036, 0.5336], ["Ga", 0.1722, 0.8373, 0.5322], ["Ga", 0.0003, 0.0047, 0.535], ["Ga", 0.1678, 0.339, 0.5327], ["Ga", 0.3317, 0.6636, 0.5319], ["Ga", 0.3399, 0.1693, 0.5369], ["Ga", 0.5016, 0.4998, 0.533], ["Ga", 0.6669, 0.8322, 0.5324], ["Ga", 0.4926, 0.9953, 0.5345], ["Ga", 0.6742, 0.3364, 0.5339], ["Ga", 0.8316, 0.6672, 0.532], ["Ga", 0.8329, 0.1622, 0.535], ["N", 0.1658, 0.6669, 0.5207], ["N", 0.3353, 0.0045, 0.5207], ["N", 0.1697, 0.1699, 0.523], ["N", 0.337, 0.5, 0.5202], ["N", 0.4997, 0.8331, 0.5217], ["N", 0.5057, 0.3349, 0.5222], ["N", 0.6664, 0.667, 0.5196], ["N", 0.8334, 0.9985, 0.5211], ["N", 0.6648, 0.1619, 0.523], ["N", 0.8345, 0.5036, 0.5203], ["N", 0.0018, 0.8371, 0.5227], ["N", 0.9959, 0.3333, 0.5221], ["Ga", 0.166, 0.6664, 0.484], ["Ga", 0.3343, 0.0018, 0.4843], ["Ga", 0.1678, 0.1669, 0.4853], ["Ga", 0.3343, 0.4999, 0.4837], ["Ga", 0.5002, 0.8339, 0.4844], ["Ga", 0.5005, 0.3331, 0.4849], ["Ga", 0.6662, 0.6664, 0.4834], ["Ga", 0.8337, 0.0, 0.4843], ["Ga", 0.6663, 0.1655, 0.4851], ["Ga", 0.8332, 0.5003, 0.4838], ["Ga", 0.0002, 0.8344, 0.4847], ["Ga", 0.9989, 0.3331, 0.4847], ["N", 0.0, 0.5, 0.472], ["N", 0.1667, 0.8333, 0.472], ["N", 0.0, 0.0, 0.472], ["N", 0.1667, 0.3333, 0.472], ["N", 0.3333, 0.6667, 0.472], ["N", 0.3333, 0.1667, 0.472], ["N", 0.5, 0.5, 0.472], ["N", 0.6667, 0.8333, 0.472], ["N", 0.5, 0.0, 0.472], ["N", 0.6667, 0.3333, 0.472], ["N", 0.8333, 0.6667, 0.472], ["N", 0.8333, 0.1667, 0.472], ["Ga", 0.0, 0.5, 0.4348], ["Ga", 0.1667, 0.8333, 0.4348], ["Ga", 0.0, 0.0, 0.4348], ["Ga", 0.1667, 0.3333, 0.4348], ["Ga", 0.3333, 0.6667, 0.4348], ["Ga", 0.3333, 0.1667, 0.4348], ["Ga", 0.5, 0.5, 0.4348], ["Ga", 0.6667, 0.8333, 0.4348], ["Ga", 0.5, 0.0, 0.4348], ["Ga", 0.6667, 0.3333, 0.4348], ["Ga", 0.8333, 0.6667, 0.4348], ["Ga", 0.8333, 0.1667, 0.4348], ["N", 0.1667, 0.6667, 0.4226], ["N", 0.3333, 1.0, 0.4226], ["N", 0.1667, 0.1667, 0.4226], ["N", 0.3333, 0.5, 0.4226], ["N", 0.5, 0.8333, 0.4226], ["N", 0.5, 0.3333, 0.4226], ["N", 0.6667, 0.6667, 0.4226], ["N", 0.8333, 1.0, 0.4226], ["N", 0.6667, 0.1667, 0.4226], ["N", 0.8333, 0.5, 0.4226], ["N", 0.0, 0.8333, 0.4226], ["N", 1.0, 0.3333, 0.4226], ["Ga", 0.1667, 0.6667, 0.3854], ["Ga", 0.3333, 1.0, 0.3854], ["Ga", 0.1667, 0.1667, 0.3854], ["Ga", 0.3333, 0.5, 0.3854], ["Ga", 0.5, 0.8333, 0.3854], ["Ga", 0.5, 0.3333, 0.3854], ["Ga", 0.6667, 0.6667, 0.3854], ["Ga", 0.8333, 1.0, 0.3854], ["Ga", 0.6667, 0.1667, 0.3854], ["Ga", 0.8333, 0.5, 0.3854], ["Ga", 0.0, 0.8333, 0.3854], ["Ga", 1.0, 0.3333, 0.3854], ["N", 0.0, 0.5, 0.3732], ["N", 0.1667, 0.8333, 0.3732], ["N", 0.0, 0.0, 0.3732], ["N", 0.1667, 0.3333, 0.3732], ["N", 0.3333, 0.6667, 0.3732], ["N", 0.3333, 0.1667, 0.3732], ["N", 0.5, 0.5, 0.3732], ["N", 0.6667, 0.8333, 0.3732], ["N", 0.5, 0.0, 0.3732], ["N", 0.6667, 0.3333, 0.3732], ["N", 0.8333, 0.6667, 0.3732], ["N", 0.8333, 0.1667, 0.3732], ["Ga", 0.0, 0.5, 0.336], ["Ga", 0.1667, 0.8333, 0.336], ["Ga", 0.0, 0.0, 0.336], ["Ga", 0.1667, 0.3333, 0.336], ["Ga", 0.3333, 0.6667, 0.336], ["Ga", 0.3333, 0.1667, 0.336], ["Ga", 0.5, 0.5, 0.336], ["Ga", 0.6667, 0.8333, 0.336], ["Ga", 0.5, 0.0, 0.336], ["Ga", 0.6667, 0.3333, 0.336], ["Ga", 0.8333, 0.6667, 0.336], ["Ga", 0.8333, 0.1667, 0.336], ["N", 0.1667, 0.6667, 0.3238], ["N", 0.3333, 1.0, 0.3238], ["N", 0.1667, 0.1667, 0.3238], ["N", 0.3333, 0.5, 0.3238], ["N", 0.5, 0.8333, 0.3238], ["N", 0.5, 0.3333, 0.3238], ["N", 0.6667, 0.6667, 0.3238], ["N", 0.8333, 1.0, 0.3238], ["N", 0.6667, 0.1667, 0.3238], ["N", 0.8333, 0.5, 0.3238], ["N", 0.0, 0.8333, 0.3238], ["N", 1.0, 0.3333, 0.3238], ["H", 0.3333, 1.0, 0.3044], ["H", 0.1667, 0.1667, 0.3044], ["H", 0.3333, 0.5, 0.3044], ["H", 0.5, 0.8333, 0.3044], ["H", 0.6667, 0.6667, 0.3044], ["H", 0.6667, 0.1667, 0.3044], ["H", 0.8333, 0.5, 0.3044], ["H", 0.0, 0.8333, 0.3044], ["H", 1.0, 0.3333, 0.3044], ["Ga", 0.0016, 0.5145, 0.9972], ["Ga", 0.1681, 0.8339, 0.0066], ["Ga", 0.999, 1.0, 0.9993], ["Ga", 0.16, 0.3288, 0.9998], ["Ga", 0.3427, 0.665, 0.0004], ["Ga", 0.3314, 0.1678, 0.0005], ["Ga", 0.4917, 0.4954, 0.0009], ["Ga", 0.6811, 0.8244, 0.0025], ["Ga", 0.4995, 0.9963, 0.9969], ["Ga", 0.6652, 0.3335, 0.9975], ["Ga", 0.8205, 0.6721, 0.0004], ["Ga", 0.8284, 0.1651, 0.9979], ["N", 0.1756, 0.6698, 0.0121], ["N", 0.3355, 0.002, 0.0119], ["N", 0.1637, 0.1646, 0.0135], ["N", 0.3254, 0.4932, 0.0129], ["N", 0.5106, 0.8326, 0.0111], ["N", 0.4983, 0.332, 0.0117], ["N", 0.6546, 0.6526, 0.0156], ["N", 0.8369, 0.0026, 0.0123], ["N", 0.6619, 0.1648, 0.0112], ["N", 0.8321, 0.5071, 0.0107], ["N", 0.9984, 0.8322, 0.0118], ["N", 0.996, 0.3394, 0.0099], ["Ga", 0.1674, 0.6643, 0.0498], ["Ga", 0.3365, 0.0029, 0.0497], ["Ga", 0.1665, 0.1669, 0.0496], ["Ga", 0.3322, 0.4984, 0.0496], ["Ga", 0.5019, 0.8341, 0.0487], ["Ga", 0.5009, 0.3338, 0.0489], ["Ga", 0.6648, 0.6646, 0.0512], ["Ga", 0.8344, 0.0018, 0.0493], ["Ga", 0.666, 0.1666, 0.0482], ["Ga", 0.8325, 0.5003, 0.0483], ["Ga", 0.998, 0.8335, 0.0499], ["Ga", 0.9991, 0.334, 0.048], ["N", 0.0, 0.5, 0.0616], ["N", 0.1667, 0.8333, 0.0616], ["N", 0.0, 0.0, 0.0616], ["N", 0.1667, 0.3333, 0.0616], ["N", 0.3333, 0.6667, 0.0616], ["N", 0.3333, 0.1667, 0.0616], ["N", 0.5, 0.5, 0.0616], ["N", 0.6667, 0.8333, 0.0616], ["N", 0.5, 0.0, 0.0616], ["N", 0.6667, 0.3333, 0.0616], ["N", 0.8333, 0.6667, 0.0616], ["N", 0.8333, 0.1667, 0.0616], ["Ga", 0.0, 0.5, 0.0988], ["Ga", 0.1667, 0.8333, 0.0988], ["Ga", 0.0, 0.0, 0.0988], ["Ga", 0.1667, 0.3333, 0.0988], ["Ga", 0.3333, 0.6667, 0.0988], ["Ga", 0.3333, 0.1667, 0.0988], ["Ga", 0.5, 0.5, 0.0988], ["Ga", 0.6667, 0.8333, 0.0988], ["Ga", 0.5, 0.0, 0.0988], ["Ga", 0.6667, 0.3333, 0.0988], ["Ga", 0.8333, 0.6667, 0.0988], ["Ga", 0.8333, 0.1667, 0.0988], ["N", 0.1667, 0.6667, 0.111], ["N", 0.3333, 1.0, 0.111], ["N", 0.1667, 0.1667, 0.111], ["N", 0.3333, 0.5, 0.111], ["N", 0.5, 0.8333, 0.111], ["N", 0.5, 0.3333, 0.111], ["N", 0.6667, 0.6667, 0.111], ["N", 0.8333, 1.0, 0.111], ["N", 0.6667, 0.1667, 0.111], ["N", 0.8333, 0.5, 0.111], ["N", 0.0, 0.8333, 0.111], ["N", 1.0, 0.3333, 0.111], ["Ga", 0.1667, 0.6667, 0.1482], ["Ga", 0.3333, 1.0, 0.1482], ["Ga", 0.1667, 0.1667, 0.1482], ["Ga", 0.3333, 0.5, 0.1482], ["Ga", 0.5, 0.8333, 0.1482], ["Ga", 0.5, 0.3333, 0.1482], ["Ga", 0.6667, 0.6667, 0.1482], ["Ga", 0.8333, 1.0, 0.1482], ["Ga", 0.6667, 0.1667, 0.1482], ["Ga", 0.8333, 0.5, 0.1482], ["Ga", 0.0, 0.8333, 0.1482], ["Ga", 1.0, 0.3333, 0.1482], ["N", 0.0, 0.5, 0.1603], ["N", 0.1667, 0.8333, 0.1603], ["N", 0.0, 0.0, 0.1603], ["N", 0.1667, 0.3333, 0.1603], ["N", 0.3333, 0.6667, 0.1603], ["N", 0.3333, 0.1667, 0.1603], ["N", 0.5, 0.5, 0.1603], ["N", 0.6667, 0.8333, 0.1603], ["N", 0.5, 0.0, 0.1603], ["N", 0.6667, 0.3333, 0.1603], ["N", 0.8333, 0.6667, 0.1603], ["N", 0.8333, 0.1667, 0.1603], ["Ga", 0.0, 0.5, 0.1976], ["Ga", 0.1667, 0.8333, 0.1976], ["Ga", 0.0, 0.0, 0.1976], ["Ga", 0.1667, 0.3333, 0.1976], ["Ga", 0.3333, 0.6667, 0.1976], ["Ga", 0.3333, 0.1667, 0.1976], ["Ga", 0.5, 0.5, 0.1976], ["Ga", 0.6667, 0.8333, 0.1976], ["Ga", 0.5, 0.0, 0.1976], ["Ga", 0.6667, 0.3333, 0.1976], ["Ga", 0.8333, 0.6667, 0.1976], ["Ga", 0.8333, 0.1667, 0.1976], ["N", 0.1667, 0.6667, 0.2097], ["N", 0.3333, 1.0, 0.2097], ["N", 0.1667, 0.1667, 0.2097], ["N", 0.3333, 0.5, 0.2097], ["N", 0.5, 0.8333, 0.2097], ["N", 0.5, 0.3333, 0.2097], ["N", 0.6667, 0.6667, 0.2097], ["N", 0.8333, 1.0, 0.2097], ["N", 0.6667, 0.1667, 0.2097], ["N", 0.8333, 0.5, 0.2097], ["N", 0.0, 0.8333, 0.2097], ["N", 1.0, 0.3333, 0.2097], ["H", 0.3333, 1.0, 0.2291], ["H", 0.1667, 0.1667, 0.2291], ["H", 0.3333, 0.5, 0.2291], ["H", 0.5, 0.8333, 0.2291], ["H", 0.6667, 0.6667, 0.2291], ["H", 0.6667, 0.1667, 0.2291], ["H", 0.8333, 0.5, 0.2291], ["H", 0.0, 0.8333, 0.2291], ["H", 1.0, 0.3333, 0.2291], ["O", 0.4246, 0.3897, 0.7606], ["O", 0.1593, 0.5963, 0.7581], ["O", 0.3689, 0.1808, 0.5706], ["B", 0.9569, 0.2994, 0.8114], ["O", 0.9617, 0.5786, 0.7183], ["B", 0.4855, 0.9642, 0.7305], ["O", 0.2944, 0.5721, 0.7908], ["O", 0.8543, 0.0152, 0.6069], ["O", 0.7915, 0.6669, 0.5672], ["O", 0.8182, 0.4428, 0.8792], ["B", 0.9075, 0.1048, 0.6275], ["O", 0.4261, 0.1279, 0.8616], ["O", 0.7788, 0.7841, 0.9746], ["Ba", 0.2428, 0.7456, 0.9383], ["O", 0.4408, 0.2717, 0.6362], ["B", 0.845, 0.5431, 0.8969], ["O", 0.5868, 0.3228, 0.7438], ["O", 0.9768, 0.5238, 0.5681], ["O", 0.4842, 0.5183, 0.9659], ["O", 0.3975, 0.1888, 0.8087], ["O", 0.4377, 0.5516, 0.6883], ["O", 0.1067, 0.6157, 0.8018], ["O", 0.8698, 0.676, 0.7898], ["B", 0.8172, 0.8687, 0.7378], ["O", 0.8078, 0.14, 0.9639], ["O", 0.1959, 0.6541, 0.8914], ["O", 0.6647, 0.7906, 0.5674], ["Ba", 0.4982, 0.3556, 0.9328], ["B", 0.3169, 0.8997, 0.581], ["Ba", 0.6884, 0.1719, 0.8607], ["B", 0.4758, 0.054, 0.9143], ["Ba", 0.4859, 0.7718, 0.6037], ["O", 0.7304, 0.3452, 0.5675], ["B", 0.9715, 0.4975, 0.7026], ["O", 0.0315, 0.2212, 0.6279], ["B", 0.3839, 0.2001, 0.873], ["O", 0.544, 0.9579, 0.8318], ["O", 0.3018, 0.1788, 0.9657], ["B", 0.5271, 0.2564, 0.8128], ["Ba", 0.6493, 0.9209, 0.9443], ["O", 0.3965, 0.5556, 0.9268], ["Ba", 0.876, 0.4522, 0.7634], ["O", 0.2966, 0.4646, 0.83], ["O", 0.0762, 0.9208, 0.7897], ["Ba", 0.236, 0.2832, 0.7922], ["B", 0.3368, 0.5813, 0.8166], ["B", 0.2438, 0.5129, 0.5786], ["B", 0.3995, 0.5597, 0.6626], ["B", 0.1701, 0.1653, 0.9642], ["O", 0.8275, 0.067, 0.6501], ["B", 0.9373, 0.1122, 0.9039], ["O", 0.0215, 0.5776, 0.9642], ["O", 0.5391, 0.5408, 0.568], ["O", 0.3887, 0.851, 0.7181], ["B", 0.4916, 0.91, 0.774], ["O", 0.0549, 0.0298, 0.9648], ["O", 0.9898, 0.2383, 0.8974], ["B", 0.6163, 0.224, 0.733], ["O", 0.7556, 0.5418, 0.9146], ["O", 0.5962, 0.0012, 0.634], ["O", 0.1811, 0.3837, 0.5667], ["B", 0.5116, 0.8476, 0.8171], ["O", 0.9869, 0.2886, 0.7888], ["O", 0.6662, 0.3438, 0.9635], ["B", 0.8516, 0.4358, 0.5807], ["O", 0.5508, 0.86, 0.7915], ["O", 0.2531, 0.5159, 0.6043], ["O", 0.3082, 0.6398, 0.5662], ["B", 0.6836, 0.0197, 0.6534], ["B", 0.8907, 0.0531, 0.581], ["B", 0.6643, 0.6643, 0.5682], ["O", 0.3504, 0.0205, 0.9165], ["O", 0.1552, 0.2816, 0.9654], ["B", 0.067, 0.7782, 0.6708], ["O", 0.3077, 0.884, 0.6067], ["Ba", 0.8609, 0.3536, 0.9379], ["O", 0.9871, 0.6589, 0.8995], ["O", 0.9249, 0.312, 0.8338], ["O", 0.0239, 0.7034, 0.6512], ["Ba", 0.2778, 0.9044, 0.8247], ["O", 0.9253, 0.9817, 0.7316], ["O", 0.6035, 0.0902, 0.91], ["O", 0.8513, 0.445, 0.6064], ["O", 0.8748, 0.9838, 0.9096], ["O", 0.8334, 0.1229, 0.5694], ["O", 0.709, 0.7559, 0.7432], ["Ba", 0.2593, 0.4683, 0.8817], ["Ba", 0.2559, 0.2675, 0.6017], ["Ba", 0.5618, 0.185, 0.6025], ["O", 0.3591, 0.6493, 0.6558], ["Ba", 0.9156, 0.7919, 0.9352], ["O", 0.6565, 0.3225, 0.8176], ["B", 0.4084, 0.5669, 0.9524], ["O", 0.3483, 0.2775, 0.8844], ["O", 0.4838, 0.3655, 0.6784], ["B", 0.4457, 0.3634, 0.6527], ["Ba", 0.17, 0.8291, 0.7398], ["O", 0.1949, 0.8523, 0.567], ["O", 0.4499, 0.956, 0.5695], ["Ba", 0.4388, 0.6473, 0.7416], ["O", 0.4577, 0.9442, 0.964], ["B", 0.4798, 0.457, 0.6951], ["B", 0.1003, 0.6852, 0.8822], ["Ba", 0.0576, 0.4619, 0.6343], ["Ba", 0.9037, 0.5533, 0.8337], ["O", 0.1292, 0.858, 0.6893], ["B", 0.5033, 0.3839, 0.742], ["O", 0.5616, 0.9474, 0.7504], ["O", 0.7489, 0.2536, 0.7312], ["Ba", 0.8601, 0.1406, 0.7017], ["O", 0.5135, 0.4609, 0.72], ["O", 0.6413, 0.0, 0.6783], ["O", 0.5023, 0.0955, 0.7258], ["O", 0.1, 0.7389, 0.8591], ["O", 0.423, 0.7131, 0.827], ["O", 0.408, 0.4647, 0.6461], ["B", 0.969, 0.8007, 0.7897], ["O", 0.3576, 0.6423, 0.9656], ["B", 0.1834, 0.5988, 0.7834], ["Ba", 0.9989, 0.7427, 0.5988], ["Ba", 0.3856, 0.8938, 0.666], ["O", 0.9844, 0.0193, 0.5704], ["O", 0.37, 0.9061, 0.7775], ["O", 0.9866, 0.4172, 0.6876]]}, "definitions": "The barrier for holes is the channel's valence edge less the insulator's, and that for electrons is the insulator's conduction edge less the channel's. By our own rule, the glass's valence edge passes over one filled level for every 20 anions, which in oxides usually puts it 0.2 to 0.7 eV under the highest, and with nitrogen can put it further. Its conduction edge passes over up to as many empty levels that are spread over fewer than ten atoms.", "run_times": ["r²SCAN and HSE06 on the channel's crystal (4 atoms): 11 s on 16 vCPUs (Intel Xeon).", "melt, quench and vibrations of the glass with PET-MAD, 6 runs (115 atoms): 2,493 to 4,988 s each on 4 vCPUs (AMD EPYC).", "r²SCAN relaxation of the glass in the DFT code, 6 runs (115 atoms): 607 to 1,363 s each on 16 vCPUs (Intel Xeon).", "levels of the glass in the DFT code, once with HSE06 and twice with dielectric-dependent PBE0, 6 runs (115 atoms): 420 to 1,497 s each on 16 vCPUs (Intel Xeon).", "melt and quench of the insulator on the channel with PET-MAD, 10 runs (292 atoms): 1,234 to 1,642 s each on 16 vCPUs (AMD EPYC).", "r²SCAN relaxation of the stack in the DFT code, 10 runs (382 atoms): 577 to 1,642 s each on 16 vCPUs (Intel Xeon)."]}